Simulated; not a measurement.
{"formula": "IrSi", "space_group": "Pnma", "property": "relaxed structure and ground state", "method": {"name": "LAK", "program": "VASP 6.6.1", "in_general": "The crystal is relaxed with density functional theory in VASP, a plane-wave PAW code, using LAK, a meta-GGA functional, with spin. DFT starts from a learned potential's guess (PET-MAD or PET-OMat) where that lies near the starting structure, and from the starting structure too where the guess goes far. A few collinear magnetic orders are tried wherever a moment survives, and the relaxation keeps the starting symmetry unless such an order lowers it. All this is at 0 K, for perfectly ordered crystals, without zero-point energy, spin–orbit coupling, a Hubbard U or long-range dispersion forces. VASP gives the energies, forces and stresses, and our own optimiser moves the atoms and the cell, with the stress corrected for the finite cutoff."}, "values": {"volume_Å3_per_atom": 14.27, "density_g_per_cm3": 12.81, "formation_energy_eV_per_atom": -0.712, "band_gap_eV": 0.12, "least_direct_gap_eV": 0.41, "magnetic_order": "antiferromagnetic", "net_spin_moment_μB_per_formula_unit": 0.0, "largest_atomic_spin_moment_μB": 0.24}, "structure": {"cell": {"a": 5.601, "b": 3.201, "c": 6.37}, "sites": [["Ir", "4c", -0.0047, 0.25, 0.2068], ["Si", "4c", 0.1806, 0.25, 0.5592]], "relaxed_in": "LAK", "starting_structure": "a measured one from the Crystallography Open Database", "before_relaxation": {"space_group": "Pnma", "cell": {"a": 5.558, "b": 3.211, "c": 6.273}, "sites": [["Ir", "4c", 0.005, 0.25, 0.2], ["Si", "4c", 0.19, 0.25, 0.57]]}}, "measured": ["Measured at an unlisted temperature: a = 5.558 Å, b = 3.211 Å and c = 6.273 Å (Korst et al., Journal of Physical Chemistry 61, 1541, 1957; COD 1527672). The relaxed volume is 2.0% larger. In the measured cell, the relaxed fractional coordinates put every atom within 0.09 Å of its measured place."], "notes_on_the_results": {"notes": ["Relaxed IrSi: space group Pnma, 8 atoms in the primitive cell, 14.27 Å³ per atom, 12.81 g/cm³", "Neighbours: Ir has 6 Si at 2.40 to 2.60 Å and 4 Ir (2 at 2.85 and 2 at 3.08 Å). Si has 6 Ir at 2.40 to 2.60 Å and 2 Si at 2.69 Å.", "Formation energy: −0.712 eV per atom, from fcc Ir (space group Fm-3m) and Si (space group Fd-3m).", "Magnetism: antiferromagnetic, with no net moment. Spins are parallel out to 2.85 Å, and opposed in all of the Ir–Ir pairs at 3.08 Å and in none at 3.20 Å. The spins form alternating (001) layers, 3.2 Å apart. The moments within atomic spheres, whose radii are about 0.4 of each atom's shortest bond and so grow with it, are Ir ±0.24 μB.", "This is the lowest state found from 14 collinear starts. On the structure relaxed from parallel spins, rougher runs with fewer k-points give the states these energies in meV per Ir, by the share of Ir–Ir pairs that are opposed: this order (none at 2.85 Å and all at 3.09 Å), −16.5; all at 2.85 Å and all at 3.09 Å, −9.3; half at 2.85 Å and all at 3.09 Å, −8.8; half at 2.85 Å and half at 3.09 Å, −5.8; parallel, 0. With each relaxed and with the full k-points, this state lies 17.9 meV per Ir below parallel spins. The list leaves out further states, from −0.3 up.", "Band gap (LAK): 0.12 eV, indirect, from a point near k = (0.36, 0.35, 0) to a point near k = (0, 0.25, 0). The least direct gap is 0.41 eV, at a point near k = (0.01, 0.26, 0.01). Here k is in the reciprocal axes of the conventional cell."]}, "run_times": {"this_calculation": ["VASP, LAK single point, 15 runs (8 atoms): from 68 s (54 k-points, spin-polarised, light settings) to 4.5 min (224 k-points, spin-polarised, light settings) on 4 vCPUs (Intel Xeon), summing to 40 min.", "VASP, LAK single point, 10 runs (spin-polarised): from 2.7 min (8 atoms, 400 k-points) to 7.7 min (16 atoms, 5×5×5 k-mesh, light settings) on 16 vCPUs, summing to 46 min.", "The learned potential PET-OMat, finite-difference Hessian to precondition DFT's relaxation, 5 runs (8 atoms): 9 to 14 s each on 4 vCPUs (Intel Xeon), summing to 54 s.", "VASP, LAK relaxation, 5 runs (8 atoms): from 3.1 min (168 k-points, spin-polarised, 3 steps) to 5.8 min (168 k-points, 8 steps) on 16 vCPUs, summing to 22 min.", "VASP, LAK single point with band energies (8 atoms, 168 k-points, bands at 328 k-points, spin-polarised): 9.8 min on 16 vCPUs (AMD EPYC).", "Together these used 23 vCPU-hours."]}}